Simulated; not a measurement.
{"material": "A free film of α (corundum, R-3c) Al2O3 with (11-20) faces, 6 layers of cations thick, at its crystal's own lattice, with 1 × (O added as a peroxide) on each face of the cell", "series": ["A free film of α (corundum, R-3c) Al2O3 with (11-20) faces, 6 layers of cations thick, at its crystal's own lattice, with both faces ended alike. What changes is the ending."], "method": "Plane-wave PAW DFT in VASP 6.6.1, with static nuclei and a 600 eV cutoff, on a neutral periodic film of Al24O38 with 14 Å of vacuum and a dipole correction. It was cut from the crystal's r²SCAN+rVV10 structure (indexed on a cell of 4.750, 4.750 and 12.963 Å at 90.0°, 90.0° and 120.0°), with a face of 5.118 × 6.982 Å at 84.2°. Energies are on a 2×2 k-mesh that is shifted off Γ. Levels are on a 4×2 one with Γ, which can miss a band's edge, and so are HSE06's energies, as differences from r²SCAN+rVV10's. One-shot HSE06 is HSE06's energy and levels on r²SCAN+rVV10's orbitals, without self-consistency. There is no vibrational energy, substrate or electrode. The learned potential PET-MAD, with an electrostatic term of ours, relaxed 369 arrangements of a face on 1 cut of the crystal, with the inside held, and then 47 whole films. With its steps, r²SCAN+rVV10 relaxed 2 structures, and this is the lowest that keeps the phase. The others ended +0.25 eV from it. No larger cell was searched, and no other phase unless the film fell into it. Every atom was free, with no symmetry. The other functionals' values are single points on that structure and on its crystal's. By our own marks, a film keeps its phase if at most a twentieth of its middle layers' bonds break, as few are new, and as vectors they lie within 0.35 Å of the crystal's on average. A bond that moves by over 1.2 Å counts as broken.", "known_errors": ["We have no measured energy for this sort of ending.", "The crystals' ionisation energies in HSE06, one-shot or self-consistent, against 9 from photoemission on oxides and GaN: 7% off on average (our mark is 10%), and 3 are too large in size; the changes between them are 71% off (mark 50%), and 24 of 27 go the right way. This missed our marks.", "A search with twice the effort, from another seed, found a lower form, by over 0.02 J/m², in 3 of 34 films with an ending or moved ions that keep their phase. The largest gain was 0.09 J/m², or 8% of their mean surface energy.", "The records give the forms so found, but a film with no such start may have missed as much.", "In PBEsol, Quantum ESPRESSO's energies for each area differ from VASP's by 1.1% on average, in 82 of our bare films.", "On average over the 27 of our bare Al2O3 films that had both, one-shot HSE06 differs from self-consistent HSE06 by 0.2% in the energy for each area, +0.06 eV (+0.8%) in the ionisation energy and -0.01 eV (-0.2%) in the gap."], "thickness_at_the_crystal's_density_nm": 1.42, "r²SCAN+rVV10_phase": "Of the 72 bonds that its middle has as cut, it has broken 0, and it has made 0 new. As vectors they lie 0.02 Å from the crystal's. The coordination there is 5.8. So it keeps its phase.", "energies": {"about": "The film's energy over that of its crystal and the gases, for the area of its two faces, so it's their mean. The cell takes up 1 O2, as free molecules at 0 K.", "surface_energy_J_per_m2": {"r²SCAN+rVV10": 2.615, "r²SCAN": 2.412, "PBEsol": 2.219, "LDA": 2.352, "one-shot HSE06": 2.296, "spread_as_percent_of_the_main_value": 15}, "the_compound's_usual_phase": "α (corundum, R-3c)", "the_film's_energy_over_that_phase's_crystal_and_the_gases_meV_per_cation": {"r²SCAN+rVV10": 483.4, "r²SCAN": 445.9, "PBEsol": 410.3, "LDA": 434.9, "one-shot HSE06": 424.5}, "coverage": "2.81 × (O added as a peroxide) per nm²", "energy_of_the_change_from_the_bare_film_eV": {"for": "each (O added as a peroxide)", "r²SCAN+rVV10": 0.181, "r²SCAN": 0.271, "PBEsol": 0.14, "LDA": -0.115, "one-shot HSE06": 0.376, "methods_agree_on_the_sign": "no"}}, "r²SCAN+rVV10_stress": {"about": "The film's stress beyond its crystal's, as the mean of its two faces. It's positive where a face would shrink, and x is along the cell's first axis.", "surface_stress_N_per_m": {"xx": 0.37, "yy": 5.18, "xy": -0.21}}, "levels_eV": {"the_top's_vacuum_over_the_bottom's": {"r²SCAN+rVV10": 0.0, "r²SCAN": 0.0, "PBEsol": 0.0, "LDA": 0.0}, "about_the_edges": "Against the vacuum beside each face. The film's own edges are its last filled and first empty levels, wherever in the film they lie. The crystal's edges are those of the bulk, placed by the mean potential at the middle layers' cations, so they leave out surface states and confinement.", "the_film's_own_edges": {"r²SCAN+rVV10": {"top": {"ionisation_energy": 7.65, "electron_affinity": 3.34}, "bottom": {"ionisation_energy": 7.65, "electron_affinity": 3.34}, "gap": 4.32}, "one-shot HSE06": {"top": {"ionisation_energy": 8.63, "electron_affinity": 2.77}, "bottom": {"ionisation_energy": 8.63, "electron_affinity": 2.77}, "gap": 5.85}}, "the_crystal's_edges": {"r²SCAN+rVV10": {"top": {"ionisation_energy": 8.97, "electron_affinity": 1.78}, "bottom": {"ionisation_energy": 8.97, "electron_affinity": 1.78}, "gap": 7.19}, "one-shot HSE06": {"top": {"ionisation_energy": 9.78, "electron_affinity": 1.65}, "bottom": {"ionisation_energy": 9.78, "electron_affinity": 1.65}, "gap": 8.14}}, "change_in_the_crystal's_ionisation_energy_from_the_bare_film_as_the_faces'_mean": {"r²SCAN+rVV10": 0.14, "one-shot HSE06": 0.14, "methods_agree_on_the_sign": "yes"}, "a_triplet's_energy_over_this_state_in_r²SCAN+rVV10": "about 3.4. "}, "r²SCAN+rVV10_structure": {"about": "Coordinations are Hoppe's effective ones, with their weighted bond lengths. An anion's charge is Bader's, with its hydrogens'. A face's anions are those down to 1.2 Å under its outer layer of cations.", "space_group_within_0.05_A": "P-1", "its_cut_leaves_two_like_faces": true, "the_crystal": {"coordination": 5.8, "bond_A": 1.899, "bader_charge_e": 2.52, "anions": ["6 O on 4 cations at 1.91 Å, -1.68 e"]}, "layers_of_cations_from_the_top": {"coordination": [4.8, 5.7, 5.8, 5.8, 5.7, 4.8], "bond_A": [1.868, 1.896, 1.9, 1.9, 1.896, 1.868], "bader_charge_e": [2.5, 2.52, 2.52, 2.52, 2.52, 2.5]}, "spacings_between_them_A": [2.401, 2.38, 2.374, 2.38, 2.401], "their_changes_from_the_crystal's_percent": [1.1, 0.2, 0.0, 0.2, 1.1], "each_face's_anions_and_any_foreign_ones_inside": {"top": ["2 O on 3 cations at 1.85 Å, -1.64 e", "3 O on 4 cations at 1.96 Å, -1.68 e", "1 O of a peroxide on 1 cation at 1.85 Å, -0.73 e", "1 O of a peroxide on 2 cations at 1.86 Å, -0.96 e"], "bottom": ["2 O on 3 cations at 1.85 Å, -1.64 e", "3 O on 4 cations at 1.96 Å, -1.68 e", "1 O of a peroxide on 1 cation at 1.85 Å, -0.73 e", "1 O of a peroxide on 2 cations at 1.86 Å, -0.96 e"]}, "cell_A": [[5.118, 0.0, 0.0], [0.71, 6.946, 0.0], [0.0, 0.0, 28.8]], "fractional_positions": {"O": "0.1288 0.9705 0.7577; 0.0147 0.8003 0.7367; 0.6161 0.1018 0.7304; 0.3364 0.4115 0.7301; 0.6672 0.6056 0.6895; 0.3581 0.8949 0.6807; 0.9907 0.2464 0.6777; 0.5048 0.2579 0.6515; 0.1503 0.5971 0.6486; 0.8518 0.9054 0.6471; 0.8519 0.4054 0.5990; 0.1551 0.0992 0.5988; 0.5052 0.7482 0.5926; 0.0050 0.7510 0.5730; 0.3489 0.4041 0.5661; 0.6571 0.0976 0.5659; 0.3505 0.9037 0.5165; 0.6567 0.5984 0.5161; 0.0033 0.2511 0.5095; 0.5037 0.2511 0.4904; 0.8503 0.9038 0.4839; 0.1564 0.5985 0.4835; 0.8498 0.4046 0.4341; 0.1580 0.0981 0.4339; 0.5020 0.7512 0.4270; 0.0017 0.7541 0.4074; 0.3518 0.4030 0.4012; 0.6550 0.0968 0.4010; 0.6550 0.5968 0.3528; 0.3566 0.9051 0.3514; 0.0021 0.2444 0.3485; 0.5161 0.2558 0.3223; 0.1488 0.6073 0.3193; 0.8397 0.8966 0.3105; 0.1705 0.0907 0.2699; 0.8908 0.4004 0.2695; 0.4922 0.7018 0.2633; 0.3781 0.5316 0.2423", "Al": "0.2639 0.1350 0.7157; 0.2807 0.6457 0.7053; 0.6603 0.3358 0.7041; 0.7123 0.8776 0.7038; 0.7999 0.6491 0.6250; 0.2056 0.3500 0.6242; 0.2095 0.8541 0.6234; 0.7984 0.1511 0.6227; 0.7085 0.8518 0.5413; 0.3004 0.1500 0.5412; 0.7066 0.3538 0.5412; 0.2988 0.6482 0.5411; 0.2082 0.8541 0.4589; 0.8005 0.1484 0.4588; 0.2066 0.3522 0.4588; 0.7985 0.6504 0.4587; 0.7084 0.3511 0.3773; 0.2974 0.6482 0.3765; 0.3013 0.1522 0.3758; 0.7070 0.8531 0.3750; 0.7946 0.6246 0.2961; 0.8466 0.1664 0.2958; 0.2263 0.8564 0.2947; 0.2430 0.3671 0.2843"}}, "run_times": ["a search of the faces with the learned potential PET-MAD, 5 runs (60 to 62 atoms): 138 to 255 s each on 16 vCPUs (AMD EPYC, Intel Xeon).", "relaxations with the learned potential PET-MAD, 2 runs (60 to 62 atoms): 22 to 33 s each on 8 vCPUs (Intel Xeon).", "a film's PBEsol single point in Quantum ESPRESSO (60 atoms): 687 s on 16 vCPUs (AMD EPYC).", "a crystal's PBEsol single point in Quantum ESPRESSO (10 atoms): 27 s on 8 vCPUs (Intel Xeon)."]}